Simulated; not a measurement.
{"step": "CF3C(O)O* → CF2C(O)O* + F*", "covered_by": "F*, 8 in the cell, or 7.8 a nm²", "face": "Ir(111)", "about": "Part of a network of reactions for the thermal atomic layer deposition of Ir on itself. The slab was cut from the crystal at rev-vdW-DF2's lattice (a = 3.859 Å), and is 11.1 Å thick, with its lowest 67% of atoms held. In rev-vdW-DF2's tests of this slab with Cl, CO and an adatom, a finer k-mesh than the energies' moved an energy of adsorption by up to 0.02 eV (1.0%), a wider cell (where the site was the same) by 0.05 eV (2.3%), and more held layers by 0.06 eV (2.9%), where the percentages are of those energies' mean size.", "method": "Plane-wave PAW DFT in our DFT code. rev-vdW-DF2 made the structures and vibrations, from starts that learned potentials proposed, and r²SCAN+rVV10, optB88-vdW and RPBE are single points on those structures. optB88-vdW is close kin to rev-vdW-DF2, so their agreement shows little. RPBE has no dispersion, so it binds large fragments too weakly, to the slab and to each other. A star marks what is adsorbed. Energies are electronic, with no zero-point energy unless they say so. PET-MAD ran with D3 dispersion. The slab is Ir96, with its lowest 64 atoms held, in a cell of 1.03 nm² by 30 Å, with a dipole correction. Its k-mesh is 2×2 shifted for structures and 3×3 shifted for energies, which are extrapolated from a Gaussian smearing of 0.2 eV. Each energy had a search for lower electronic states. rev-vdW-DF2's also tested for a magnet, and the other methods have spin only where it found one. In a bond or a structure the slab's atoms are marked (s) and the layer's (l), and z is from the slab's highest atom under the layer alone. Atoms count as bonded within 1.22 times the sum of their covalent radii plus 0.1 Å, and hollows of different stacking aren't told apart. Wavenumbers are with the slab held still, so by the reduced mass the stretch of a bond to one of its atoms is too low, by up to about half where that atom is much the lighter. The layer is held still too, so the stretch of a heavy atom's bond to one of its light atoms can be several times too low. The layer's copies are spectators, and whatever the equation names is added to them. Every structure has that same count, which stay whole on the slab but are arranged anew, and its energy is taken against the layer alone, as its own search arranged it, which needn't be the lowest way. What is added can squeeze the spectators into the rest of a small cell, which can cost more than on a wide face at this coverage. Only a metal atom that is added, bare or in a complex, may bond to spectators, and not if one of its ligands is their like. Any other bond to one counts as another species, and so as another step. Whether such a layer would form, or last at a process's temperature, isn't tested here. Each reactant and product is at its lowest found, in a cell of its own with the whole layer.", "the_layer_alone_in_rev-vdW-DF2": {"copies_by_their_bonds": {"F to 1 Ir": 8}}, "search": "The learned potential PET-MAD began 18 scans and 40 guesses with the bonds half made, tried tops in 96 further arrangements of the spectators, and refined the lowest. DFT tried 2 of its lowest paths, and a lower one may exist. Moves between sites, of the spectators too, are taken to be faster than the step.", "known_errors": ["Against 15 barriers of small molecules on Ru, Rh, Ir and NiAl, derived from measurements (three are those of functionals that match molecular beams, one of them RPBE), the mean absolute error was 0.41 eV (46% of the mean size) in rev-vdW-DF2, 0.50 (55%) in r²SCAN+rVV10, 0.35 (39%) in optB88-vdW and 0.16 (18%) in RPBE. On average rev-vdW-DF2 put the 7 from the gas 0.56 eV (77%) too low, the 5 splittings on the surface 0.29 eV (31%) too low and the 3 recombinations 0.28 eV (22%) too high. In rev-vdW-DF2, 29 differences between them of over 0.2 eV (0.87 on average) were 58% off, and 86% had the right sign. So rev-vdW-DF2 missed our pass mark (0.2 eV and 25%, with differences under 50% off and 85% right in sign). RPBE met it. Trends between faces are barely tested. No measured case had a halogen, a precursor or a large ligand, or was on Mo or a silicide.", "That check is of clean faces. Among spectators only two values were checked, water's binding among O on Ru and CO's barrier to burning among O on Rh (with 0.44 of a layer, against the measured 0.5), and the mean absolute error was 0.18 eV (20% of the mean size) in rev-vdW-DF2, 0.33 (37%) in r²SCAN+rVV10, 0.18 (21%) in optB88-vdW and 0.27 (30%) in RPBE. These are too few for a pass.", "A lower arrangement may exist. A fragment that is no step's reactant has seldom had such a start.", "Of 161 random states and tops on covered faces, a search twice as long from another seed found one lower by over 0.1 eV for 29 (18%), by 1.12 eV at most, and only a higher one for 25. It found one for 1 of the 2 that had none.", "In 14 random cases with no spin in the narrower cells, VASP's r²SCAN+rVV10 gave the saddles' heights over their two ends within 0.008 eV of this program's on average (1.0% of their mean size), and 0.04 eV at worst."], "outcome": "The top is a saddle that was converged on DFT's forces, with a negative curvature along its mode. DFT relaxations from its two sides gave the structures before and after it. Those could stop at 0.05 eV/Å, so either may be a shelf and no true minimum.", "top_above_the_reactants_eV": {"covered": {"rev-vdW-DF2": 1.32, "r²SCAN+rVV10": 1.33, "optB88-vdW": 1.29, "RPBE": 1.67, "range": "0.38 eV, 27% of their mean size (0.04 eV without RPBE)"}, "clean": {"rev-vdW-DF2": 1.44, "r²SCAN+rVV10": 1.49, "optB88-vdW": 1.39, "RPBE": 1.77}}, "top_above_the_products_eV": {"covered": {"rev-vdW-DF2": 0.37, "r²SCAN+rVV10": 0.47, "optB88-vdW": 0.33, "RPBE": 0.25, "range": "0.22 eV, 62% of their mean size (0.14 eV without RPBE)"}, "clean": {"rev-vdW-DF2": 0.96, "r²SCAN+rVV10": 1.17, "optB88-vdW": 0.94, "RPBE": 0.83}}, "reaction_energy_eV": {"covered": {"rev-vdW-DF2": 0.95, "r²SCAN+rVV10": 0.86, "optB88-vdW": 0.96, "RPBE": 1.41, "range": "0.55 eV, 53% of their mean size (0.10 eV without RPBE)", "signs": "agree"}, "clean": {"rev-vdW-DF2": 0.48, "r²SCAN+rVV10": 0.33, "optB88-vdW": 0.45, "RPBE": 0.95}}, "rise_of_the_top_from_the_clean_face_eV": {"rev-vdW-DF2": -0.31, "r²SCAN+rVV10": -0.41, "optB88-vdW": -0.33, "RPBE": -0.07, "range": "0.34 eV, 121% of their mean size (0.10 eV without RPBE)", "signs": "agree"}, "rates": {"about": "By transition-state theory, at kT/h over the highest in free energy of the top and the two sides, with no tunnelling, diffusion or count of equivalent paths. Where two fragments meet, a constant is per site, and is to be multiplied by both coverages. The adsorbate's atoms vibrate harmonically on a rigid slab, with imaginary modes and those under 50 cm⁻¹ raised to that, which understates the entropy of what is loosely bound. They leave out the layer's own vibrations and the entropy of its arrangements.", "°C": [200, 300, 400], "forward": {"rev-vdW-DF2_zero_point_change_to_the_top_eV": -0.06, "rev-vdW-DF2_prefactor_over_the_top_at_300_°C_per_s": "2.5e+12", "log10_rate_constant_per_s": {"rev-vdW-DF2": [-1.1, 1.3, 3.0], "r²SCAN+rVV10": [-1.2, 1.2, 2.9], "optB88-vdW": [-0.7, 1.6, 3.3], "RPBE": [-4.8, -1.7, 0.4], "range": [4.1, 3.3, 2.9], "range_without_RPBE": [0.5, 0.4, 0.4]}}, "backward": {"rev-vdW-DF2_zero_point_change_to_the_top_eV": 0.03, "rev-vdW-DF2_prefactor_over_the_top_at_300_°C_per_s": "5.3e+12", "log10_rate_constant_per_s": {"rev-vdW-DF2": [8.5, 9.2, 9.8], "r²SCAN+rVV10": [7.4, 8.4, 9.0], "optB88-vdW": [8.9, 9.6, 10.1], "RPBE": [9.7, 10.3, 10.6], "range": [2.3, 1.9, 1.6], "range_without_RPBE": [1.5, 1.2, 1.1]}}}, "in_rev-vdW-DF2": {"apart": {"CF3C(O)O*": "O to 1 Ir (×2)", "F*": "F to 1 Ir", "CF2C(O)O*": "O to 1 Ir (×2); C to 1 Ir"}, "along_the_path": {"before": {"eV_against_the_top_on_the_structures_mesh": -1.2, "parting_C4–F7_Å": 1.35, "bonded": "O to 1 Ir (×2)"}, "top": {"eV_against_the_top_on_the_structures_mesh": 0.0, "parting_C4–F7_Å": 2.18, "bonded": "O to 1 Ir (×2); F to 1 Ir"}, "after": {"eV_against_the_top_on_the_structures_mesh": -0.05, "parting_C4–F7_Å": 3.01, "bonded": "O to 1 Ir (×2); F to 1 Ir"}}, "at_the_top": {"bonds_to_the_slab_Å": {"O1–Ir(s)": [2.07], "O3–Ir(s)": [2.07], "F7–Ir(s)": [2.02]}, "own_bonds_Å": {"O1–C2": 1.27, "C2–O3": 1.27, "C2–C4": 1.46, "C4–F5": 1.28, "C4–F6": 1.28}, "bader_charge_e": -0.59, "bader_charges_e": {"O1": -1.01, "C2": 1.63, "O3": -1.0, "C4": 1.52, "F5": -0.58, "F6": -0.59, "F7": -0.56}, "work_function_eV": {"the_layer_alone": 7.64, "with_it": 6.42}, "wavenumbers_cm-1": "85i 70 105 123 154 167 212 228 259 305 375 473 497 593 618 675 863 1196 1380 1420 1469", "to_the_nearest_spectators_Å": ["F7–F(l) 2.65", "O3–F(l) 2.80", "O1–F(l) 2.81"], "structure_Å": "O1 0.00 0.00 2.04; C2 0.81 -0.86 2.52; O3 1.17 -1.98 2.02; C4 1.58 -0.42 3.66; F5 1.38 0.71 4.23; F6 2.41 -1.18 4.27; F7 2.88 0.16 2.00; Ir(s) -0.16 0.16 -0.01; Ir(s) 1.22 -2.15 -0.03; Ir(s) 2.66 0.17 -0.01; F(l) 4.00 2.55 1.90; F(l) -0.14 -4.45 1.89; F(l) 1.25 2.52 1.91"}}, "run_times": ["a search for a fragment's layers with the learned potential PET-MAD (118 atoms): 2,085 s on 16 vCPUs (AMD EPYC).", "anneals by molecular dynamics, and relaxations with a learned potential, and not DFT (104 atoms): 139 s on one shared H100.", "relaxations with a learned potential, and not DFT (104 atoms): 1 s on one shared H100.", "rev-vdW-DF2 relaxation of a slab in our DFT code, 4 runs (104 atoms): 63 to 92 s each on 16 vCPUs (AMD EPYC).", "rev-vdW-DF2 single point on a slab in our DFT code, with a search for lower electronic states, 4 runs (104 to 111 atoms): 86 to 1,629 s each on 16 vCPUs (AMD EPYC, Intel Xeon).", "a search for a fragment's poses with the learned potential PET-MAD (103 atoms): 813 s on 16 vCPUs (AMD EPYC).", "a search for a step's saddles with the learned potential PET-MAD, 2 runs (103 to 111 atoms): 775 to 2,829 s each on 16 vCPUs (AMD EPYC).", "a search for a fragment's poses among spectators with the learned potential PET-MAD (111 atoms): 492 s on 16 vCPUs (AMD EPYC).", "rev-vdW-DF2 search for a saddle and its ends in our DFT code, with the learned potential PET-MAD choosing the steps (111 atoms): 4,861 s on 16 vCPUs (AMD EPYC).", "r²SCAN+rVV10 single point on a slab in our DFT code, with a search for lower electronic states, 2 runs (104 to 111 atoms): 298 to 552 s each on 16 vCPUs (AMD EPYC, Intel Xeon).", "optB88-vdW single point on a slab in our DFT code, with a search for lower electronic states, 2 runs (104 to 111 atoms): 108 to 255 s each on 16 vCPUs (Intel Xeon).", "RPBE single point on a slab in our DFT code, with a search for lower electronic states, 2 runs (104 to 111 atoms): 90 to 117 s each on 16 vCPUs (Intel Xeon).", "rev-vdW-DF2 force constants of an adsorbate by finite differences in our DFT code, 2 runs (111 atoms): 746 to 848 s each on 16 vCPUs (AMD EPYC)."]}